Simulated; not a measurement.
{"formula": "Na3U2NpN6", "space_group": "C2/m", "property": "orbital make-up of the electronic states", "method": {"name": "r²SCAN, with Löwdin's projections of the states", "program": "our DFT code", "known_error": "In our tests on 61 crystals, our DFT code and VASP agreed within 0.05 eV on a centre and 1 point on a share nine times in ten, but another choice of orbitals often changes a share by 10 to 60% of itself, and typically moves a centre by 0.1 eV, or by 0.3 for an early metal's d and 0.7 for a metal's p."}, "notes": ["Our DFT code projects the states on free atoms' orbitals, made orthogonal by Löwdin's method, and our own script averages over energy, so counts and shares are approximate.", "A shell's centre is the mean energy of the middle 80% of its filled states, over all its element's atoms, and its marks are the means around their 10% and 90% points. Its count includes its share of the bonds, so a formally empty shell has one too.", "What a shell has below the lowest energy that is counted, as in the 2s bands of N, O and F, is left out, so its count can be short.", "Energies are from the Fermi level, and states are counted down to −12 eV. A shell may have gaps between its marks, so its centre is a mean and needn't be a level. Weight in a distant band can pull a mark far out, and the centre too.", "In reality the 5f states of U and Np are much changed by spin–orbit coupling and by correlation, which are left out, so their figures are only a rough guide.", "Densities of states are of both spins, and are converged to about 5%, except beside narrow peaks and in dips. Those at the Fermi level are averaged over about 0.1 eV, so beside a steep edge they take in its tail.", "The rest of the states lies in shells that aren't named, such as most elements' outer s, or in no orbital, as between the atoms. Most metals' empty p shells aren't projected on, so their neighbours' counts and shares take in part of that weight.", "The d shells of U and Np are wide enough to take in part of the neighbours' states, so their weight in the filled states and at the Fermi level can be too high.", "The remaining notes are on the crystal's structure and ground state.", "A partly filled 5f shell has several states in r²SCAN, and a calculation can end in one that is up to 0.1 eV per atom above the lowest, with another gap and another ranking of the magnetic orders. In our tests, r²SCAN's volumes for metals with moments on uranium, plutonium or americium ran from 6% too small to 15% too large. In our tests against measurement, r²SCAN bound U₂N₃ too strongly, by 0.12 to 0.15 eV per atom, though it had UN's formation energy right.", "The ground state's moments on uranium and neptunium are the spins alone, without the orbital moments that spin–orbit coupling brings. The real moments on uranium and neptunium, and their order, may be quite different, and in many such metals they vanish.", "DFT can miss strong correlation in the 5f bands of uranium and neptunium, so the real states at the Fermi level may be quite different.", "r²SCAN can give a metal moments that are too large, or that the real one lacks, and can choose the wrong order."], "caution": "The crystal's structure or ground state is in some doubt; see the notes after the results.", "structure": {"cell": {"a": 15.24, "b": 3.49, "c": 6.901, "beta": 101.71}, "sites": [["Na", "2a", 0, 0, 0], ["Na", "4i", 0.3325, 0, 0.6646], ["U", "4i", 0.3332, 0, 0.1675], ["Np", "2c", 0, 0, 0.5], ["N", "4i", 0.156, 0, 0.6264], ["N", "4i", 0.1813, 0, 0.0448], ["N", "4i", 0.4827, 0, 0.2848]], "relaxed_in": "r²SCAN", "starting_structure": "a calculated one from the Alexandria database"}, "values": {"filled_shells": {"U 6d": {"electrons_per_atom": 1.8, "centre_eV": -3.79, "lower_mark_eV": -4.8, "upper_mark_eV": -2.3}, "U 5f": {"electrons_per_atom": 2.6, "centre_eV": -1.88, "lower_mark_eV": -3.6, "upper_mark_eV": -0.1}, "Np 6d": {"electrons_per_atom": 1.7, "centre_eV": -3.59, "lower_mark_eV": -4.7, "upper_mark_eV": -2.2}, "Np 5f": {"electrons_per_atom": 3.8, "centre_eV": -1.45, "lower_mark_eV": -3.2, "upper_mark_eV": -0.5}, "N 2p": {"electrons_per_atom": 3.8, "centre_eV": -3.08, "lower_mark_eV": -4.5, "upper_mark_eV": -1.9}}, "states_at_the_fermi_level_per_eV_per_atom": 0.39, "mean_states_per_eV_per_atom_in_ranges_from_the_fermi_level": {"−1.5 to 0 eV": 0.23, "−0.3 to 0 eV": 0.34, "0 to 0.3 eV": 0.16, "0 to 1.5 eV": 0.92}, "shares_at_the_fermi_level_percent": {"U 5f": 86, "Np 5f": 8, "N 2p": 4, "Np 6d": 1, "the rest": 1}, "states_at_the_fermi_level_per_eV_per_atom_of_its_element": {"U 6d": 0.009, "U 5f": 2.02, "Np 6d": 0.03, "Np 5f": 0.38, "N 2p": 0.028}}, "ground_state": {"method": "r²SCAN", "program": "our DFT code", "energy_above_hull_meV_per_atom": 12, "magnetic_order": "ferromagnetic", "kind_of_order_is_decided_in_this_method": false}, "notes_on_the_results": {"notes": ["Within 1.5 eV of the Fermi level the density of states, per eV and atom and averaged over about 0.1 eV, is highest (2.70) at +1.30 eV. Unaveraged, it is under 0.002, as in a gap or a very light band, from about −1.33 to −0.98 eV.", "The remaining notes are on the crystal's structure and ground state.", "The magnetic order is undecided, since the lowest states are too close to rank with confidence."]}, "run_times": {"this_property": ["Our DFT code, r²SCAN single point with density of states (12 atoms, 726 k-points, 3,610-point k-mesh for the density of states, spin-polarised): 2.6 min on 16 vCPUs (AMD EPYC)."]}}